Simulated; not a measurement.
{"formula": "LaPtAl5", "space_group": "P4/mmm", "property": "optical response and colour of a metal", "method": {"name": "r²SCAN", "program": "dft", "known_error": "In our tests on 21 metals, its reflectance near 633 nm missed the measured one by 4 percentage points in the median, but by 19 to 28 in copper, TiN and AuAl₂, and in an earlier test by 38 in VN."}, "notes": ["The spectrum is that of independent particles, without local fields or spin–orbit coupling. The free electrons' damping isn't calculated, but taken as 0.1 eV. The transitions between bands are smeared by 0.1 eV, and their lifetimes, which would smooth peaks and dips, are left out.", "A reflectance is a flat surface's at normal incidence, and the colour is that of its mirror reflection in daylight. They and ε are means over polarisations. The film is free-standing and has that mean ε, and the sunlight is AM1.5G. The sphere is far smaller than the wavelength, and a value for a range is a mean over photon energy. The dip is the lowest clear local minimum from 390 to 750 nm, and its place is only rough.", "r²SCAN misplaces the f levels of La, so the transitions from or to them are unreliable.", "The lowest plasmon is taken as the first energy at which ε₁ rises through zero with an ε₂ under 2, or under 5 if that zero is sharp. The strongest peak of energy loss can lie far higher. Over 8 eV ε₁ often grazes zero, so the plasmon can be many eV wide, and another zero could have counted. Its energy hasn't been tested against measurement."], "structure": {"cell": {"a": 4.386, "c": 7.088}, "sites": [["La", "1a", 0, 0, 0], ["Pt", "1b", 0, 0, 0.5], ["Al", "1c", 0.5, 0.5, 0], ["Al", "4i", 0, 0.5, 0.3069]], "relaxed_in": "r²SCAN", "starting_structure": "a calculated one from the Alexandria database"}, "values": {"unscreened_plasma_energy_of_free_electrons_eV": 5.13, "least_unscreened_plasma_energy_over_polarisations_eV": 3.55, "polarisation_of_plasmon_and_onset": "across c", "lowest_plasmon_eV": 15.01, "interband_onset_eV": null, "reflectance_percent": {"450 nm": 53, "550 nm": 51, "633 nm": 51, "650 nm": 51}, "permittivity_at_633_nm": {"ε1": 1.9, "ε2": 18}, "dip_in_reflectance": {"wavelength_nm": 580, "reflectance_percent": 49}, "interband_ε2": {"0.5 eV": 27, "0.75 eV": 21, "1 eV": 24, "1.25 eV": 24, "1.5 eV": 18, "2 eV": 18, "3 eV": 19, "5 eV": 7.3}, "colour_CIELAB": {"L*": 77, "a*": 0, "b*": -2, "C*": 2}, "sunlight_absorbed_by_an_opaque_piece_percent": 42, "daylight_through_a_10_nm_film_percent": 24, "width_of_hyperbolic_range_eV": 0.0, "absorption_of_a_small_sphere_in_water_um2_per_um3": {"400 to 700 nm": 14, "700 to 1350 nm": 6.1}, "mean_interband_ε2_from_800_to_2500_nm": 22}, "ground_state": {"method": "r²SCAN", "program": "dft", "energy_above_hull_meV_per_atom": 118, "magnetic_order": "none"}, "notes_on_the_results": {"notes": ["The free electrons' plasma energy is 5.13 eV (5.8 across c and 3.6 along c). The plasmon is given for light polarised across c, where the crystal conducts best. That polarisation's ε₁ first rises through zero at 2.05 eV, but with an ε₂ of 17 that is too damped to count as a plasmon. The lowest zero that is sharp, or has little loss, is the plasmon at 15.01 eV.", "For light polarised across c, the ε₂ of the transitions between bands is already over 1 at 0.3 eV, the lowest energy that is looked at, so no onset is given. A clear window, in which it stays under 1 just above the plasmon, is looked for only where the plasmon lies under 5 eV.", "At 633 nm, by axis, ε is −0.12 + 17i across c and 6.0 + 21i along c.", "The absorption of a small sphere of it in water has no strong, clear peak between 0.5 and 5 eV, but rises to 71 μm² per μm³ by 5 eV. The sphere's plasmon needs ε₁ near −3.5 and a small ε₂.", "From 0.63 eV to 2.04 eV, ε₁ is negative for one polarisation and positive for another, and that is the widest of several such stretches. But to count as hyperbolic it has to be larger in size than ε₂ in both, and no such range is 0.05 eV wide. Within that stretch it comes nearest at 0.96 eV, where ε is −19 + 27i across c and 14 + 26i along c."]}, "run_times": {"this_property": ["r²SCAN single point with independent-particle optics (7 atoms, 400 k-points, 100-point k-mesh for the optics, 81 bands, k·p interpolation between the k-points): 45 s on 4 vCPUs (Intel Xeon)."]}}